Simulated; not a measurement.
{"formula": "MnAu2", "space_group": "I4/mmm", "property": "magnetic moments under pressure", "method": {"name": "r²SCAN, from cells of slightly less and more volume with the shape and atoms relaxed, at 0 K", "program": "dft", "known_error": "In our tests of r²SCAN on three strongly magnetic metals, the net moment's fall with pressure was within 12% of the measured one in two of them, but three times too small in YFe₂, and in 29 crystals whose d ln m/d ln V was 1 or more, another meta-GGA found no magnetic order in half, and typically differed by a factor of two in the rest."}, "notes": ["r²SCAN can give V, Cr or Mn moments that are too large, or that the real metal lacks, and may then make it far too soft. In one test, on ten metals in which a third or more of the atoms were of those elements and had at least 1 μB, three bulk moduli were 24 to 43% below the measured ones, and the rest within 18%.", "The values leave out spin–orbit coupling.", "The remaining notes are on the crystal's structure and ground state.", "r²SCAN can give a metal moments that are too large, or that the real one lacks, and can choose the wrong order.", "r²SCAN's large moments on Mn made several metals' volumes over 5% too large in our tests."], "caution": "The crystal's structure or ground state is in some doubt; see the notes after the results.", "structure": {"cell": {"a": 3.387, "c": 8.754}, "sites": [["Mn", "2a", 0, 0, 0], ["Au", "4e", 0, 0, 0.3396]], "relaxed_in": "r²SCAN", "starting_structure": "a calculated one from the Materials Project"}, "values": {"log_moment_slope_with_log_volume": 0.31, "hydrostatic_bulk_modulus_GPa": 128}, "ground_state": {"method": "r²SCAN", "program": "dft", "energy_above_hull_meV_per_atom": 0, "magnetic_order": "ferromagnetic", "kind_of_order_is_decided_in_this_method": false}, "notes_on_the_results": {"notes": ["With 2% less and more volume (steps of 0.02 in ln V), and the shape and atoms relaxed, in the same magnetic order, the pressure changes by +2.72 and −2.42 GPa, which is a bulk modulus of 128 GPa. Each 1% of volume changes a by 0.40% and c by 0.19%.", "The integral of the spin density's size, which is 1.54 μB per atom, changes by −0.64% when squeezed and by +0.61% when stretched, so d ln m/d ln V is 0.31. The net moment changes by −0.034 and +0.035 μB per formula unit.", "The remaining notes are on the crystal's structure and ground state.", "The magnetic order is undecided, since the lowest states are too close to rank with confidence."]}, "run_times": {"this_property": ["r²SCAN relaxation in a fixed cell, 5 runs (3 atoms, 4,000 k-points, spin-polarised): from 16 s (1 step) to 58 s (3 steps) on 16 vCPUs (AMD EPYC), summing to 2.9 min."]}}